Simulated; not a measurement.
{"formula": "Na2UTiN4", "space_group": "P2/m", "property": "Bader charges", "method": {"name": "r²SCAN, with Bader's analysis of the density", "program": "our DFT code", "known_error": "In our tests on over 100 crystals, our DFT code's and VASP's mean charges of an element differed by 0.01 e in the median, and by about 0.3 e at most, in perchlorates, where our DFT code's match a calculation with all the electrons."}, "notes": ["A Bader charge is not an oxidation state: in a salt it's usually smaller, and in an alloy it also counts how the atoms share the space.", "Our own script averages the atoms' charges, and gives any maximum of the density on a bond between two like atoms of a non-metal or metalloid to those atoms.", "The values leave out spin–orbit coupling.", "The remaining notes are on the crystal's structure and ground state.", "In our tests against measurement, r²SCAN bound U₂N₃ too strongly, by 0.12 to 0.15 eV per atom, though it had UN's formation energy right.", "With spin–orbit coupling a gap in r²SCAN is usually too narrow, so it needn't be nearer the real one than the gap without."], "structure": {"cell": {"a": 5.509, "b": 3.35, "c": 5.852, "beta": 107.17}, "sites": [["Na", "1a", 0, 0, 0], ["Na", "1e", 0.5, 0.5, 0], ["U", "1f", 0, 0.5, 0.5], ["Ti", "1g", 0.5, 0, 0.5], ["N", "2m", 0.2402, 0, 0.6892], ["N", "2n", 0.2713, 0.5, 0.3152]], "relaxed_in": "r²SCAN", "starting_structure": "a calculated one from the Alexandria database"}, "values": {"mean_charges_e": {"Na": 0.84, "U": 2.47, "Ti": 2.07, "N": -1.56}, "mean_basin_volumes_Å3": {"Na": 8.4, "U": 15.0, "Ti": 8.1, "N": 15.8}}, "ground_state": {"method": "r²SCAN", "program": "our DFT code", "energy_above_hull_meV_per_atom": 11, "magnetic_order": "none"}, "notes_on_the_results": {"notes": ["The remaining notes are on the crystal's structure and ground state.", "At its size, the gap in r²SCAN is typically 20 to 40% too narrow, by our tests, and can be under half the real one."]}, "run_times": {"this_property": ["Our DFT code, r²SCAN single point with Bader charges (8 atoms, 378 k-points): 36 s on 4 vCPUs (Intel Xeon)."]}}